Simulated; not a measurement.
{"formula": "Mg2Co6C", "space_group": "Fm-3m", "property": "optical response and colour of a metal", "method": {"name": "r²SCAN", "program": "dft", "known_error": "In our tests on 21 metals, its reflectance near 633 nm missed the measured one by 4 percentage points in the median, but by 19 to 28 in copper, TiN and AuAl₂, and in an earlier test by 38 in VN."}, "notes": ["The spectrum is that of independent particles, without local fields or spin–orbit coupling. The free electrons' damping isn't calculated, but taken as 0.1 eV. The transitions between bands are smeared by 0.1 eV, and their lifetimes, which would smooth peaks and dips, are left out.", "A reflectance is a flat surface's at normal incidence, and the colour is that of its mirror reflection in daylight. They and ε are means over polarisations. The film is free-standing and has that mean ε, and the sunlight is AM1.5G. The sphere is far smaller than the wavelength, and a value for a range is a mean over photon energy.", "These are the figures of the magnetic order that is given, and can change much with that order. The plasma energy and colour can be far off if the moments are false.", "The lowest plasmon is taken as the first energy at which ε₁ rises through zero with an ε₂ under 2, or under 5 if that zero is sharp. The strongest peak of energy loss can lie far higher. Over 8 eV ε₁ often grazes zero, so the plasmon can be many eV wide, and another zero could have counted. Its energy hasn't been tested against measurement.", "The remaining notes are on the crystal's structure and ground state.", "r²SCAN puts the magnetic metals Cr, Fe and Co too low in energy beside many of their compounds, so one that has been made can seem unstable, most of all where that element is among its competing phases.", "r²SCAN can give a metal moments that are too large, or that the real one lacks, and can choose the wrong order."], "structure": {"cell": {"a": 7.4}, "sites": [["Mg", "8c", 0.25, 0.25, 0.25], ["Co", "24e", 0.2577, 0, 0], ["C", "4a", 0, 0, 0]], "relaxed_in": "r²SCAN", "starting_structure": "a calculated one from the Alexandria database"}, "values": {"unscreened_plasma_energy_of_free_electrons_eV": 3.36, "lowest_plasmon_eV": 16.09, "interband_onset_eV": null, "reflectance_percent": {"450 nm": 55, "550 nm": 56, "633 nm": 56, "650 nm": 57}, "permittivity_at_633_nm": {"ε1": -2.7, "ε2": 20}, "interband_ε2": {"0.5 eV": 83, "0.75 eV": 60, "1 eV": 39, "1.25 eV": 30, "1.5 eV": 22, "2 eV": 19, "3 eV": 11, "5 eV": 7.3}, "plasmonic_quality_−ε1/ε2_at_633_nm": 0.13, "colour_CIELAB": {"L*": 80, "a*": -1, "b*": 1, "C*": 1}, "sunlight_absorbed_by_an_opaque_piece_percent": 40, "daylight_through_a_10_nm_film_percent": 23, "absorption_of_a_small_sphere_in_water_um2_per_um3": {"400 to 700 nm": 17, "700 to 1350 nm": 5.4}, "mean_interband_ε2_from_800_to_2500_nm": 44}, "ground_state": {"method": "r²SCAN", "program": "dft", "energy_above_hull_meV_per_atom": 160, "magnetic_order": "ferromagnetic"}, "notes_on_the_results": {"notes": ["The mean ε₁ first rises through zero at 1.66 eV, but with an ε₂ of 20 that is too damped to count as a plasmon. The lowest zero that is sharp, or has little loss, is the plasmon at 16.09 eV.", "Up to 8 eV, the mean ε₂ of the transitions between bands has a local peak of 9.4 at 4.5 eV. It is already over 1 at 0.3 eV, the lowest energy that is looked at, so no onset is given. A clear window, in which it stays under 1 just above the plasmon, is looked for only where the plasmon lies under 5 eV.", "The absorption of a small sphere of it in water has no strong, clear peak between 0.5 and 5 eV, but rises to 66 μm² per μm³ by 5 eV. The sphere's plasmon needs ε₁ near −3.5 and a small ε₂."]}, "run_times": {"this_property": ["r²SCAN single point with independent-particle optics (9 atoms, 1,024 k-points, 134 bands, k·p interpolation between the k-points, spin-polarised): 2.1 min on 4 vCPUs (AMD EPYC)."]}}